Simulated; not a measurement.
{"formula": "AuSbO3", "space_group": "C2/m", "property": "point defect", "of": {"defect": "F on O's site", "site": ["O", "4i", 0.4458, 0, 0.6832]}, "method": {"name": "HSE06 supercell at one k-point, with the atoms held where r²SCAN left them after a search in PBEsol, and corrected for its size", "program": "VASP 6.6.1, with our DFT code for the band gap and the permittivities, and pydefect 0.10.1 for the correction", "known_error": "Twenty donors' levels were 0.13 eV from measured ones on average, but the eight deeper than 0.1 eV were 0.3 off and the worst 1.2; those tests had no host whose gap r²SCAN closes."}, "notes": ["Only the nearest neighbours are listed, so longer bonds may be left out."], "caution": "Some of these results are doubtful; see the notes after them.", "structure": {"cell": {"a": 5.394, "b": 9.218, "c": 6.471, "beta": 105.76}, "sites": [["Au", "4g", 0, 0.1813, 0], ["Sb", "4h", 0, 0.34, 0.5], ["O", "4i", 0.4458, 0, 0.6832], ["O", "8j", 0.1294, 0.1893, 0.329]], "relaxed_in": "r²SCAN", "starting_structure": "a calculated one from the Open Quantum Materials Database"}, "values": {"host_band_gap_eV": 0.52, "stable_charges": [1, 0], "further_charges_may_be_stable": true, "transition_levels": [{"charges": "+1/0", "above_valence_band_eV": null, "below_conduction_band_eV": null}]}, "ground_state": {"method": "r²SCAN", "program": "our DFT code", "energy_above_hull_meV_per_atom": 40, "magnetic_order": "none"}, "notes_on_the_results": {"notes": ["The perfect crystal gains by a distortion that a defect or a carrier set off in another calculation, so it is probably unstable at 0 K, and these numbers are for the undistorted form.", "Charges from +1 to −1 were calculated, in a supercell of 60 atoms whose images lie 9.5 Å apart. There, at one mean-value k-point, away from Γ, VASP relaxed ten defect structures with PBEsol, and then, with r²SCAN, the best at each charge that the defect held. A relaxation stops, often at its first step in the second functional, once it is predicted to gain under 4 meV more in the first or 8 meV in the second, and that gain is counted. One that runs out of steps may have up to 50 meV left. The size correction (after Kumagai and Oba) uses a static permittivity of 5.7 to 7.8 by axis, from our DFT code's perturbation theory with r²SCAN. That functional gives this crystal next to no gap, so the permittivity is a rough one, from a coarse k-mesh that avoids the points of high symmetry, and with the response to a field in HSE06. Of two sites it is on the one that is lowest at a charge of +1, by 0.91 eV in PBEsol. Its other charges were started only there, and on another site its levels may differ.", "VASP then ran HSE06 on two of the defect's structures and on the perfect cell, with the atoms held. Those are the states that were stable in r²SCAN or might become so, and the hybrid hasn't tested any other charge. The valence-band top is the perfect cell's highest level, moved by r²SCAN's step from its k-point to the true top, and the gap of 0.5 eV is HSE06's by our DFT code. Spin–orbit coupling is left out, and may narrow that gap by up to a few tenths of an eV.", "As the Fermi level rises through the gap, the defect's charge goes from +1 to 0. (+1/0) isn't settled: at a charge of 0, not every starting structure settled in the search for a distortion that traps its electron. It isn't known whether the defect can turn negative.", "Counting from the valence-band top, the study from r²SCAN's energies, in the same gap, has (+1/0) not settled.", "At a charge of +1, it has 2 Sb at 2.11 Å and 1 O at 2.51 Å, where O had 2 Sb at 1.96 Å and 1 O at 2.59 Å.", "These further numbers aren't settled. By HSE06's own states, at +1 and 0, (+1/0) lies 0.27 eV inside the conduction band. The energy of so spread an electron depends on the cell. At its one k-point, the perfect crystal's lowest empty level lies 0.82 eV above the conduction-band bottom, and the electron gains up to 0.14 eV by exchange with itself.", "In r²SCAN the crystal's bands meet or nearly do, so its step to the valence-band top is rough.", "The remaining notes are on the crystal's structure and ground state.", "The ground state's bands, in r²SCAN, touch or overlap only slightly, and that functional can close a real gap."]}, "run_times": {"this_property": ["Our DFT code, r²SCAN single point, 2 runs (10 atoms): 5 s (63 k-points) and 9 s (245 k-points) on 4 vCPUs.", "Our DFT code, r²SCAN single point with band energies, 5 runs (10 atoms): from 8 s (180 k-points, bands at 27 k-points) to 2.7 min (180 k-points, bands at 1,373 k-points) on 4 vCPUs, summing to 3.4 min.", "Our DFT code, HSE06 single point with band energies, 2 runs (10 atoms, 100 k-points): 52 s (bands at 4 k-points) and 2.2 min (bands at 5 k-points) on 16 vCPUs.", "Our DFT code, r²SCAN DFPT permittivity and Born charges with their ground state (10 atoms, 48 k-points): 2.4 min on 4 vCPUs (AMD EPYC 9R45).", "Our DFT code, HSE06 DFPT permittivity and Born charges with their ground state (10 atoms, 48 k-points): 12 min on 16 vCPUs (AMD EPYC).", "Our DFT code, r²SCAN DFPT Γ-point phonons with their ground state (10 atoms, 48 k-points): 20 s on 16 vCPUs (AMD EPYC).", "pydefect, finite-size charge corrections, 11 runs: 2 s each on 4 vCPUs, summing to 22 s.", "Its runs, timed or not, include those on the perfect crystal, and the semilocal search for the defect's structures."]}}